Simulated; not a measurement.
{"formula": "Ca2MnN2", "space_group": "C2/m", "property": "magnetocrystalline anisotropy and orbital moments", "method": {"name": "r²SCAN with spin–orbit coupling, in the projected form, by second variation", "program": "dft", "known_error": "Our tests hardly cover such a crystal, and so don't give its error. r²SCAN has no unique form for spins that can tilt. On 60 random magnets with small cells, in the DFT code but with older PAW data and coarser k-meshes, the spin–orbit part in its multicollinear form, which we trust less, differed from the projected form's by a median of 21%, and had the other sign for 6. In the projected form, second variation came within 10% of self-consistent runs for 56 of the 58 of those that had both."}, "notes": ["The anisotropy is for 0 K, and includes the dipolar energy. We haven't tested the orbital moments against measurements.", "An element's sites are numbered as they come in the structure.", "The remaining notes are on the crystal's structure and ground state.", "r²SCAN can choose the wrong magnetic order, or give one to a crystal that really has none."], "caution": "Some of these results are doubtful; see the notes after them.", "structure": {"cell": {"a": 10.866, "b": 4.992, "c": 6.555, "beta": 118.79}, "sites": [["Ca", "4i", 0.0263, 0, 0.2628], ["Ca", "4i", 0.3229, 0, 0.8875], ["Mn", "4i", 0.3697, 0, 0.3725], ["N", "4i", 0.1918, 0, 0.1323], ["N", "4i", 0.4871, 0, 0.7049]], "relaxed_in": "r²SCAN", "starting_structure": "a calculated one from the Materials Project"}, "values": {"anisotropy_constant_MJ_per_m3": 0.029, "anisotropy_energy_meV_per_magnetic_atom": 0.014, "easy_axis": "[−0.07 0 1]", "hard_axis": "[1 0 0.93]", "direction_is_clear_of_the_known_error": false, "orbital_moments_μB": {"spins along [−0.07 0 1]": {"Mn": 0.005, "N1": -0.002}, "spins along b": {"Mn": -0.015, "N1": -0.002}}}, "ground_state": {"method": "r²SCAN", "program": "dft", "energy_above_hull_meV_per_atom": 25, "magnetic_order": "antiferromagnetic"}, "notes_on_the_results": {"notes": ["In the calculated order, spins are opposed in all of the Mn–Mn pairs at 2.50 Å. The real crystal's pattern can be another.", "These values may be far off, even in sign, since it is an insulator whose Mn has 4 of one spin's d orbitals, and none of the other's, over 80% full.", "Spin–orbit coupling is added to the collinear state by second variation. In r²SCAN the spin moments within atomic spheres are Mn ±2.07 μB. Without spin–orbit coupling, and on a rough k-mesh, the gap is about 0.5 eV.", "The easiest direction comes out as [−0.07 0 1]. Spins along b cost 0.0142 meV per magnetic atom more, and along [1 0 0.93], the hardest, 0.1172. The barrier between the first two is K = 0.0291 MJ/m³, to within about 0.0006 from the k-points and their smearing. K is less than semilocal functionals usually miss by in an insulator, so which direction is easier isn't settled.", "In meV per magnetic atom, the energy along b less that along [−0.07 0 1] is made of +0.0120 from spin–orbit coupling in second variation and +0.0022 from the dipolar fields between the atoms (without a sample's shape). Half the change in each element's spin–orbit energy is Ca −0.0032, Mn +0.0059, N +0.0055. That splits what two elements cause together equally between them, and would add up to the first part if second order were exact.", "Orbital moments are means over a site's atoms, projected on orthogonalised (Löwdin) atomic orbitals, in second variation, and positive where parallel to the atom's spin.", "The dipolar part is summed over the spin density of the run without spin–orbit coupling. It leaves out each atom's field on itself, taking an atom to be all the points that lie nearest to it. With touching spheres as the atoms, it would be −0.0036 meV per magnetic atom, in place of +0.0022.", "In its projected form, r²SCAN sees the spin density only along the direction that is being tested, so a tilt of the spins away from that direction has no exchange field.", "The finest k-mesh has 384 points, with a smearing of 0.05 eV. The directions are compared by their free energies at that smearing. The PAW data and the cutoff, of 561 eV, are the defaults of the DFT code.", "The remaining notes are on the crystal's structure and ground state.", "Without a U, the gap in r²SCAN of a compound with moments on an open d shell can be several times too narrow."]}, "run_times": {"this_property": ["r²SCAN single point (20 atoms, 48 k-points, spin-polarised): 44 s on 4 vCPUs (Intel Xeon).", "NumPy and SciPy, dipolar sum over the spin density: 16 s on 4 vCPUs (Intel Xeon).", "r²SCAN single point with force-theorem magnetic anisotropy, continued from the converged state, 2 runs (20 atoms, 48 k-points, spin-polarised): 3.3 min and 11 min (384-point k-mesh for the non-self-consistent bands) on 4 vCPUs (Intel Xeon).", "Together these used 62 vCPU-minutes."]}}